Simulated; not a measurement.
{"formula": "La3BiO7", "space_group": "Cmcm", "property": "lattice thermal conductivity", "of": {"temperature_K": 300}, "method": {"name": "the phonons' Boltzmann equation with three-phonon, four-phonon and isotope scattering, and wave-like tunnelling between branches, on forces from r²SCAN", "program": "The DFT code, phono3py 4.13 and FourPhonon 1.3, with our own scripts for the force constants", "known_error": "In our tests near 300 K, some in PBEsol, crystals that were too anharmonic for this method or had imaginary modes came out at 0.3 to 4 times the measured value."}, "notes": ["The crystal is taken as perfectly ordered, and any mixing of its elements on one kind of site, as in a solid solution, would usually lower the conductivity, and greatly if their masses differ widely.", "An element's sites are numbered in the order in which the structure lists them.", "Wavevectors q are in the reciprocal axes of the conventional cell.", "The vibrations are calculated without spin–orbit coupling, which can shift them with such heavy atoms.", "The remaining notes are on the crystal's structure and ground state.", "The gap in r²SCAN is typically 20 to 30% too narrow, by our tests."], "caution": "Some of these results are doubtful; see the notes after them.", "values": {"conductivity_W_per_m_K": null}, "structure": {"cell": {"a": 11.244, "b": 7.741, "c": 7.941}, "sites": [["La", "4a", 0, 0, 0], ["La", "8g", 0.229, 0.2903, 0.25], ["Bi", "4b", 0, 0.5, 0], ["O", "4c", 0, 0.4086, 0.25], ["O", "8g", 0.1312, 0.021, 0.25], ["O", "16h", 0.1284, 0.3075, 0.535]], "relaxed_in": "r²SCAN", "starting_structure": "a guess, made by putting other elements into another crystal's structure, and relaxing or resizing it with learned potentials"}, "ground_state": {"method": "r²SCAN", "program": "dft", "energy_above_hull_meV_per_atom": 10, "magnetic_order": "none"}, "notes_on_the_results": {"notes": ["The conductivity isn't settled, since at 300 K the calculated widths of its phonons are on average 12.0% of their frequencies, and we trust this perturbation theory only up to 8%. Without four-phonon scattering, whose calculated rates are unsure once they are so high, the mean width would be 7.5%. The fitted force constants give no imaginary phonon.", "The solution itself came to 1.44 W/(m K), as a mean over directions. That and the figures below may be far off, and count as no values. In our tests, crystals that were too anharmonic mostly came out at 0.4 to 0.9 times their measured conductivities, but CuI at 4 times. The force constants were fitted to the forces in 64 randomly displaced supercells, with Born charges found by perturbation theory with r²SCAN.", "By direction, the solution came to 1.42 W/(m K) along a, 1.17 along b and 1.73 along c.", "The heat capacity is 2.22 MJ/(m³ K). In displacements as large as classical thermal motion's, the cubic forces are 15% of the harmonic ones. The strongest bonds set that figure, which says little of a loosely held atom. Over all the modes, most of which carry little heat, the phonons' widths are on average 12.0% of their frequencies, and would be 7.5% without four-phonon scattering. Four-phonon collisions make 26% of the scattering of those that carry the heat.", "Half of the heat is carried by phonons below 60 cm⁻¹, and nine tenths below 372, in a spectrum that reaches 678. Half is carried by free paths of over 4.2 nm, in modes that hold 0.73% of the heat capacity. Half is carried by phonons that are faster than 2.6 km/s, and half by those that live longer than 1.5 ps. These medians follow whichever modes still carry the heat, so more scattering can raise them.", "By frequency, in steps of 100 cm⁻¹ from zero, the shares of the heat are 63, 15, 6, 7, 4 and 4%, with 1% above 600. By branch, counted from the lowest at each wavevector, the first 6 carry 12, 29, 8, 1, 4 and 3%, and the other 60 together 43%.", "These are the 8 modes with the largest shares of the heat on this mesh of 250 wavevectors, each with its number of equivalent wavevectors, its frequency, speed and lifetime, and their joint share: branch 2 at q = (1/5, 0, 0), ×2, 20 cm⁻¹, 3.3 km/s, 46 ps, 6.9%; branch 2 at q = (0, 0, 1/5), ×2, 28 cm⁻¹, 3.3 km/s, 24 ps, 6.1%; branch 2 at q = (1/5, 1/5, 0), ×4, 30 cm⁻¹, 2.8 km/s, 16 ps, 4.3%; branch 2 at q = (1/5, 0, 1/5), ×4, 28 cm⁻¹, 2.7 km/s, 15 ps, 3.7%; branch 1 at q = (0, 1/5, 0), ×2, 23 cm⁻¹, 2.6 km/s, 22 ps, 3.4%; branch 2 at q = (0, 1/5, 1/5), ×4, 37 cm⁻¹, 3.0 km/s, 9.5 ps, 3.0%; branch 1 at q = (1/5, 0, 0), ×2, 18 cm⁻¹, 3.0 km/s, 23 ps, 2.9%; branch 3 at q = (0, 0, 1/5), ×2, 44 cm⁻¹, 4.7 km/s, 4.3 ps, 2.1%. The modes nearest Γ also stand for the longer waves that the mesh misses, so their shares, and those of the lowest frequencies, depend on the mesh. The four-phonon rates are sampled at random, so the lifetime and share of a mode that is scattered mostly that way can be far off.", "It would be 41% higher without four-phonon scattering, the same with one isotope of each element, and the same by relaxation times. Tunnelling between modes gives 39% of it, or 0.56 W/(m K), which is left out of the shares of the heat above. Our own correction for the longest sound waves, which phono3py's mesh samples poorly, gives 9% of the conductivity. In grains of 100 nm, whose walls scatter every phonon, it is 1.28 W/(m K), or 89% as much. Of the heat in those grains, tunnelling aside, half is carried below 84 cm⁻¹ and nine tenths below 416, and the lowest three branches carry 39%. With the bulk crystal's tunnelling, the conductivity within such a grain is 1.21 W/(m K) along a, 1.08 along b and 1.55 along c. Tunnelling isn't calculated again for the mean values without four-phonon scattering, with one isotope of each element and in grains, but is held at 0.56 W/(m K).", "By the fitted force constants, the lowest optical mode at Γ is 48 cm⁻¹, moving the atoms mostly along b, with 78% of its kinetic energy on La (65% on La1 and 12% on La2), 12% on O (11% on O3) and 10% on Bi; and the lowest mode of the waves that double the cell, at the zone-boundary point q = (1, 0, 0), is 40 cm⁻¹, moving the atoms mostly along b, with 82% of its kinetic energy on La (80% on La1) and 14% on O (14% on O3).", "At 300 K its phonons are strongly damped. Heat then also shifts their frequencies, which is left out, and can change the value by a third or more.", "A separate calculation of its harmonic spectrum, by frozen waves, found no imaginary mode at its own wavevectors.", "The remaining notes are on the crystal's structure and ground state.", "The crystal lies 10 meV per atom above another structure of this formula, one from Alexandria in space group Cmcm too but with its atoms arranged differently."]}, "run_times": {"this_property": ["Drawing of randomly displaced supercells: 2 s on 4 vCPUs (AMD EPYC).", "r²SCAN single point, 68 runs: from 13 s (66 atoms, 2×2×2 k-mesh) to 66 s (110 atoms, 9 k-points) on 16 vCPUs (AMD EPYC), summing to 32 min.", "r²SCAN DFPT permittivity and Born charges with their ground state (22 atoms, 48 k-points, further k-points of its own for the field's response): 20 s on 16 vCPUs (AMD EPYC).", "phono3py and FourPhonon, phonon Boltzmann transport with three-phonon scattering and randomly sampled four-phonon processes, after a fit of force constants to given forces (22 atoms, 250 three-phonon q-points): 4.5 min on 16 vCPUs (AMD EPYC).", "Together these used 9.7 vCPU-hours."]}}